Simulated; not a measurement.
{"subject": "A step of wet etching: the Ge–Si bond of Ge(SiH₃)F₂–SiH₃, attacked in water by water, with 3 further water molecules", "context": "The cluster is a free molecule that stands for one site of SiGe, with no lattice to hold it. The etchant is met in rinses and every aqueous bath. Clusters and etchants are crossed systematically, so this needn't be a workable etch, and one step's rate isn't a film's etch rate.", "cluster_smiles": "[F][Ge:1]([F])([SiH3])[SiH3:2]", "etchant_smiles": "[OH2:3]", "numbered_atoms": "1 is the centre, 2 leaves it, and 3 or an atom like it attacks. Protons on N, O, S and halogens are free to move, so the names are of the starting forms.", "total_charge": 0, "method": {"search": "A learned potential (OrbMol-v2), with a correction for the solvent that we fitted to DFT, searched at random for the complexes, intermediates and saddles, with protons passing directly or by way of the other molecules. It kept only paths on which the named etchant breaks the named bond, though a water may bind the centre too, and which leave the cluster's other bonds whole. So an attack by another of the molecules, on another bond or on a capping group may be faster. Most of that search ran on a quicker network that we taught to copy the potential, which then refined the lowest. All structures are closed shells, so no path by way of radicals, or of the solid's own electrons and holes, was searched.", "structures_and_vibrations": "B3LYP-D4 in PySCF, in a C-PCM continuum of water with SMD's radii (but at least 2 Å for metals), then converged the lowest candidates, followed each saddle downhill to both its ends by relaxations in short steps, and gave the vibrations, by differences of its forces. Its basis is def2-SVP on H to F, and def2-TZVP on heavier atoms without the main groups' f functions, with diffuse functions on N, chalcogens and halogens. Every structure, vibration and energy here is from DFT or beyond. ", "energies": "Final energies are single points by PySCF, in the def2-TZVPD basis with density fitting, in SMD's continuum of water at 25 °C, with SMD18's radii for Br and I and at least 2 Å for each metal. Elements past Kr have def2's scalar-relativistic core potentials, and there is no other relativity, no spin–orbit coupling and no counterpoise correction. The second continuum is C-PCM, with 1.2 times the van der Waals radii (1.32 Å for H, and at least 2.4 Å for metals) and no surface tensions. The values in a vacuum are on the same structures. There most ions with two or more negative charges don't bind their last electrons, which only the basis holds in. CCSD(T) is a composite estimate of its basis limit in a vacuum, with ωB97M-V's solvation energy added: Hartree–Fock in quadruple zeta, MP2's correlation extrapolated from triple and quadruple zeta (both by PySCF), and Psi4's DLPNO-CCSD(T) less its local MP2 in triple zeta, with its normal cut-offs, but for a tight one on pairs and looser ones on triples. The bases are jun-cc-pV(n+d)Z for H, B to F and Al to Cl, cc-pwCVnZ for the d block, and aug-cc-pwCVnZ less its highest diffuse shell for the heavier p block, with core potentials from Cu on. The d block's outer cores and the heavier p block's d shells are correlated, and other cores are frozen. On 14 small reactions of ours, the local approximation was 0.014 eV (0.6% of their mean size) from canonical CCSD(T) on average, and at most 0.04 eV (3%), and bound every complex a little too weakly.", "charges_and_bond_orders": "Charges, Wiberg's bond orders (both in intrinsic atomic orbitals) and frontier levels are ωB97M-V's in SMD. Atoms are numbered by their lines in that point's own structure, and angles are in degrees.", "free_energies": "A free energy adds to each method's energy the zero-point and thermal terms of a rigid rotor and harmonic oscillator, with Grimme's free-rotor entropy for soft modes, at 1 mol/L. Each state is the lowest arrangement that was found for it, with no symmetry number or entropy of conformers, so values are for one bond. Changes of conformer and of hydrogen bonds, the moves of protons away from an intermediate's centre or within the reactants' and products' complexes, and a metal's uptake of water are all taken to be fast.", "barriers_and_rates": "The barrier is the largest rise in free energy along the path, from the separate reactants, their complex, or any intermediate that is reached before that rise's top. B3LYP-D4, with estimated thermal terms, judges which minima off the path are so reached. But where such a minimum seemed deep enough to raise the barrier, and its way in lay within about 30 kJ/mol of that top, ωB97M-V at 25 °C settles it for all methods. Every method's barrier is along the path that is lowest by ωB97M-V, which needn't be its own lowest. Rates are Eyring's, with no tunnelling or recrossing. The continuum is that of pure water at 25 °C at every temperature, which is a rough stand-in for a hot or concentrated bath, and its own entropy is counted in the energy. Bringing molecules together costs a gas's entropy here, so a barrier from the separate reactants probably grows too fast with temperature, by roughly 15 kJ/mol in 100 K, and these rates give no reliable activation energy."}, "known_errors": "These calculations missed their check against measurements, in every method. On 31 measured rates of molecules in water, ωB97M-V's barriers are 13 kJ/mol (17%) off on average, which is over a hundredfold in rate. It orders 49 of 53 clearly different pairs of molecules' rates rightly, but its differences are about as far off as the measured ones are large. Against 19 etch rates of Si, Ge and their compounds, each taken as one site's barrier, it's 27 kJ/mol (30%) off, and orders only 16 of 21 clear pairs rightly, so it doesn't predict selectivities. Its 22 activation energies are 30 kJ/mol (51%) too low on average. No molecule tested an oxidation, fluoride's attack on Si, or any bond of Si or Ge but Si–O, and nothing tested HfO₂, ZrO₂, a low-k film or any III–V compound but AlN. For bonds of Ge, ωB97M-V rightly makes SiGe slower than Si in TMAH, but with a barrier 40 kJ/mol (46%) too high. That of Ge in H₂O₂ is 57 (83%) too high, which wrongly makes it slower than Si there, though it really etches far faster. In our own tests, three new searches in place of the one, with an earlier and less thorough way of following them up, moved 102 barriers by 4 kJ/mol (6%) on average, 13 of them by over 10, and by at most 26. Converging and vibrating the structures again in a triple-zeta basis on every atom moved 21 smaller cases' barriers by 1.2 kJ/mol (1.4%) on average, and by at most 4. The forces leave out the grid's response. Adding it, on a finer grid, moved 34 structures' free energies by 0.3 kJ/mol on average (0.4% of a typical barrier), and by at most 3.", "separate_reactants": {"about": "The zero of every level is the cluster alone at 1 mol/L, and the etchant together with its waters at 13.8 mol/L, which is pure water's 55.3 shared among such clusters, each in the continuum.", "cluster": {"centre": "Ge2", "centre's_charge": 0.97, "centre's_neighbours": [{"atoms": "Ge2–Si5", "group": "SiH₃, which leaves", "length_ang": 2.411, "bond_order": 0.93, "charge": 0.45}, {"atoms": "Ge2–F1", "group": "F", "length_ang": 1.804, "bond_order": 0.61, "charge": -0.59, "hydrogen_bonds_accepted": 0, "angle_from_the_leaving_atom": 105}, {"atoms": "Ge2–F3", "group": "F", "length_ang": 1.803, "bond_order": 0.61, "charge": -0.59, "hydrogen_bonds_accepted": 0, "angle_from_the_leaving_atom": 105}, {"atoms": "Ge2–Si4", "group": "SiH₃", "length_ang": 2.412, "bond_order": 0.93, "charge": 0.45, "angle_from_the_leaving_atom": 132}], "highest_filled_eV": -9.785, "lowest_empty_eV": 0.693}, "etchant_with_its_waters": {"molecules": "4 H₂O", "highest_filled_eV": -11.552}}, "mechanism": "direct: no adduct of the new group was found to lie on the path", "lowest_path_found": [{"point": "the reactants' complex", "molecules": "GeSi₂H₆F₂ + 4 H₂O", "free_energy_at_25_C_kJ_per_mol": {"ωB97M-V": 9.7, "PBE0-D3(BJ)": 19.8, "r²SCAN-D4": 14.9, "LC-ωPBE-D3(BJ)": 13.3, "ωB97M-V in C-PCM": 7.7}, "energy_without_thermal_terms_by_ωB97M-V_kJ_per_mol": -36.2, "centre": "Ge2", "centre's_charge": 0.94, "centre's_neighbours": [{"atoms": "Ge2–Si5", "group": "SiH₃, which leaves", "length_ang": 2.391, "bond_order": 0.94, "charge": 0.45}, {"atoms": "Ge2–F1", "group": "F", "length_ang": 1.827, "bond_order": 0.56, "charge": -0.62, "hydrogen_bonds_accepted": 0, "angle_from_the_leaving_atom": 105}, {"atoms": "Ge2–F3", "group": "F", "length_ang": 1.828, "bond_order": 0.56, "charge": -0.62, "hydrogen_bonds_accepted": 0, "angle_from_the_leaving_atom": 105}, {"atoms": "Ge2–Si4", "group": "SiH₃", "length_ang": 2.392, "bond_order": 0.94, "charge": 0.45, "angle_from_the_leaving_atom": 135}]}, {"point": "saddle 1", "what": "Between the two ends of its descents, Ge2–O8 forms, Ge2–Si5 breaks and H20 moves from O8 to O7.", "unstable_mode_per_cm": "43i", "that_mode_mostly_changes": ["Ge2–Si5"], "free_energy_at_25_C_kJ_per_mol": {"ωB97M-V": 160.7, "PBE0-D3(BJ)": 153.2, "r²SCAN-D4": 149.7, "LC-ωPBE-D3(BJ)": 170.6, "ωB97M-V in C-PCM": 172.1}, "energy_without_thermal_terms_by_ωB97M-V_kJ_per_mol": 117.4, "centre": "Ge2", "centre's_charge": 1.4, "centre's_neighbours": [{"atoms": "Ge2–Si5", "group": "SiH₃, which leaves", "length_ang": 3.696, "bond_order": 0.07, "charge": -0.25}, {"atoms": "Ge2–F1", "group": "F", "length_ang": 1.777, "bond_order": 0.63, "charge": -0.58, "hydrogen_bonds_accepted": 0, "angle_from_the_leaving_atom": 162}, {"atoms": "Ge2–F3", "group": "F", "length_ang": 1.795, "bond_order": 0.59, "charge": -0.56, "hydrogen_bonds_accepted": 1, "angle_from_the_leaving_atom": 91}, {"atoms": "Ge2–Si4", "group": "SiH₃", "length_ang": 2.394, "bond_order": 0.91, "charge": 0.47, "angle_from_the_leaving_atom": 75}, {"atoms": "Ge2–O8", "group": "OH", "length_ang": 1.79, "bond_order": 0.77, "charge": -0.82, "hydrogen_bonds_accepted": 1, "angle_from_the_leaving_atom": 62}]}, {"point": "intermediate 1", "what": "an intermediate with the bond broken and a new group on the centre", "molecules": "GeSiH₄OF₂ + SiH₃⁻ + H₃O⁺ + 2 H₂O", "free_energy_at_25_C_kJ_per_mol": {"ωB97M-V": 157.2, "PBE0-D3(BJ)": 148.2, "r²SCAN-D4": 143.2, "LC-ωPBE-D3(BJ)": 165.5, "ωB97M-V in C-PCM": 168.6}, "energy_without_thermal_terms_by_ωB97M-V_kJ_per_mol": 117.6, "centre": "Ge2", "centre's_charge": 1.42, "centre's_neighbours": [{"atoms": "Ge2–Si5", "group": "SiH₃, which leaves", "length_ang": 4.094, "bond_order": 0, "charge": -0.2}, {"atoms": "Ge2–F1", "group": "F", "length_ang": 1.776, "bond_order": 0.63, "charge": -0.58, "hydrogen_bonds_accepted": 0, "angle_from_the_leaving_atom": 135}, {"atoms": "Ge2–F3", "group": "F", "length_ang": 1.794, "bond_order": 0.59, "charge": -0.56, "hydrogen_bonds_accepted": 1, "angle_from_the_leaving_atom": 121}, {"atoms": "Ge2–Si4", "group": "SiH₃", "length_ang": 2.398, "bond_order": 0.91, "charge": 0.46, "angle_from_the_leaving_atom": 74}, {"atoms": "Ge2–O8", "group": "OH", "length_ang": 1.772, "bond_order": 0.81, "charge": -0.84, "hydrogen_bonds_accepted": 1, "angle_from_the_leaving_atom": 47}]}, {"point": "saddle 2", "what": "Between the two ends of its descents, H17 moves from O6 to Si5 and H19 moves from O7 to O6.", "unstable_mode_per_cm": "258i", "that_mode_mostly_changes": ["O7–H19", "O6–H19"], "free_energy_at_25_C_kJ_per_mol": {"ωB97M-V": 161.0, "PBE0-D3(BJ)": 150.6, "r²SCAN-D4": 143.5, "LC-ωPBE-D3(BJ)": 167.0, "ωB97M-V in C-PCM": 171.8}, "energy_without_thermal_terms_by_ωB97M-V_kJ_per_mol": 125.6, "centre": "Ge2", "centre's_charge": 1.42, "centre's_neighbours": [{"atoms": "Ge2–Si5", "group": "SiH₃, which leaves", "length_ang": 4.048, "bond_order": 0, "charge": -0.22}, {"atoms": "Ge2–F1", "group": "F", "length_ang": 1.798, "bond_order": 0.59, "charge": -0.57, "hydrogen_bonds_accepted": 1, "angle_from_the_leaving_atom": 108}, {"atoms": "Ge2–F3", "group": "F", "length_ang": 1.771, "bond_order": 0.64, "charge": -0.57, "hydrogen_bonds_accepted": 0, "angle_from_the_leaving_atom": 146}, {"atoms": "Ge2–Si4", "group": "SiH₃", "length_ang": 2.402, "bond_order": 0.9, "charge": 0.47, "angle_from_the_leaving_atom": 75}, {"atoms": "Ge2–O9", "group": "OH", "length_ang": 1.776, "bond_order": 0.8, "charge": -0.82, "hydrogen_bonds_accepted": 1, "angle_from_the_leaving_atom": 54}], "other_changing_bonds": [{"atoms": "Si5–H17", "length_ang": 2.21, "bond_order": 0.23}, {"atoms": "O6–H17", "length_ang": 1.045, "bond_order": 0.63}, {"atoms": "O6–H19", "length_ang": 1.139, "bond_order": 0.49}, {"atoms": "O7–H19", "length_ang": 1.294, "bond_order": 0.34}], "other_imaginary_modes_counted_as_real_per_cm": ["9i"]}, {"point": "the products' complex", "molecules": "GeSiH₄OF₂ + SiH₄ + 3 H₂O", "free_energy_at_25_C_kJ_per_mol": {"ωB97M-V": -11.6, "PBE0-D3(BJ)": 1.4, "r²SCAN-D4": -11.1, "LC-ωPBE-D3(BJ)": -6.8, "ωB97M-V in C-PCM": -5.6}, "energy_without_thermal_terms_by_ωB97M-V_kJ_per_mol": -48.3, "centre": "Ge2", "centre's_charge": 1.43, "centre's_neighbours": [{"atoms": "Ge2–Si5", "group": "SiH₄, which leaves", "length_ang": 4.231, "bond_order": 0, "charge": 0.57}, {"atoms": "Ge2–F1", "group": "F", "length_ang": 1.776, "bond_order": 0.63, "charge": -0.58, "hydrogen_bonds_accepted": 0}, {"atoms": "Ge2–F3", "group": "F", "length_ang": 1.781, "bond_order": 0.61, "charge": -0.58, "hydrogen_bonds_accepted": 0}, {"atoms": "Ge2–Si4", "group": "SiH₃", "length_ang": 2.403, "bond_order": 0.9, "charge": 0.46}, {"atoms": "Ge2–O9", "group": "OH", "length_ang": 1.768, "bond_order": 0.82, "charge": -0.85, "hydrogen_bonds_accepted": 1}], "imaginary_modes_counted_as_real_per_cm": ["11i"]}], "barrier": {"at_25_C_kJ_per_mol": {"ωB97M-V": 161.0, "PBE0-D3(BJ)": 153.2, "r²SCAN-D4": 149.7, "LC-ωPBE-D3(BJ)": 170.6, "ωB97M-V in C-PCM": 172.1}, "range_over_the_methods_kJ_per_mol": 22.4, "that_range_as_percent_of_ωB97M-V's_barrier": 14, "by_ωB97M-V_it_runs": "from the separate reactants to saddle 2", "its_parts_by_ωB97M-V_kJ_per_mol": {"energy_in_a_vacuum": 137.8, "the_continuum": -12.3, "zero_point_energy": -8.3, "thermal_enthalpy": -1.7, "minus_T_times_entropy": 45.4}, "the_same_rise_by_the_structures'_B3LYP-D4_kJ_per_mol": 174.7}, "rates": [{"celsius": 25, "barrier_by_ωB97M-V_kJ_per_mol": 161.0, "log10_of_the_rate_per_second_in_pure_water": {"ωB97M-V": -15.4, "PBE0-D3(BJ)": -14.0, "r²SCAN-D4": -13.4, "LC-ωPBE-D3(BJ)": -17.1, "ωB97M-V in C-PCM": -17.4}}, {"celsius": 80, "barrier_by_ωB97M-V_kJ_per_mol": 169.9, "log10_of_the_rate_per_second_in_pure_water": {"ωB97M-V": -12.3, "PBE0-D3(BJ)": -11.1, "r²SCAN-D4": -10.6, "LC-ωPBE-D3(BJ)": -13.7, "ωB97M-V in C-PCM": -13.9}}, {"celsius": 160, "barrier_by_ωB97M-V_kJ_per_mol": 183.1, "log10_of_the_rate_per_second_in_pure_water": {"ωB97M-V": -9.1, "PBE0-D3(BJ)": -8.1, "r²SCAN-D4": -7.7, "LC-ωPBE-D3(BJ)": -10.2, "ωB97M-V in C-PCM": -10.4}}], "another_path": {"mechanism": "associative: the centre takes a new group, and the bond breaks afterwards", "points": ["the reactants' complex", {"point": "saddle 3", "what": "Between the two ends of its descents, Ge2–O6 forms, H16 moves from O6 to O7 and H19 moves from O7 to O8.", "unstable_mode_per_cm": "378i", "that_mode_mostly_changes": ["O7–H19", "O8–H19"], "free_energy_at_25_C_kJ_per_mol": {"ωB97M-V": 67.2, "PBE0-D3(BJ)": 60.2, "r²SCAN-D4": 49.5, "LC-ωPBE-D3(BJ)": 62.5, "ωB97M-V in C-PCM": 73.7}, "energy_without_thermal_terms_by_ωB97M-V_kJ_per_mol": 20.2, "centre": "Ge2", "centre's_charge": 0.95, "centre's_neighbours": [{"atoms": "Ge2–Si5", "group": "SiH₃, which leaves", "length_ang": 2.397, "bond_order": 0.94, "charge": 0.41}, {"atoms": "Ge2–F1", "group": "F", "length_ang": 1.974, "bond_order": 0.39, "charge": -0.7, "hydrogen_bonds_accepted": 0, "angle_from_the_leaving_atom": 87}, {"atoms": "Ge2–F3", "group": "F", "length_ang": 1.824, "bond_order": 0.57, "charge": -0.61, "hydrogen_bonds_accepted": 0, "angle_from_the_leaving_atom": 115}, {"atoms": "Ge2–Si4", "group": "SiH₃", "length_ang": 2.397, "bond_order": 0.93, "charge": 0.41, "angle_from_the_leaving_atom": 131}, {"atoms": "Ge2–O6", "group": "OH", "length_ang": 2.0, "bond_order": 0.48, "charge": -0.83, "hydrogen_bonds_accepted": 2, "angle_from_the_leaving_atom": 94}], "other_changing_bonds": [{"atoms": "O6–H16", "length_ang": 1.549, "bond_order": 0.19}, {"atoms": "O7–H16", "length_ang": 1.028, "bond_order": 0.66}, {"atoms": "O7–H19", "length_ang": 1.282, "bond_order": 0.36}, {"atoms": "O8–H19", "length_ang": 1.148, "bond_order": 0.48}]}, {"point": "intermediate 2", "what": "an adduct", "molecules": "GeSi₂H₇OF₂⁻ + H₃O⁺ + 2 H₂O", "free_energy_at_25_C_kJ_per_mol": {"ωB97M-V": 34.2, "PBE0-D3(BJ)": 30.7, "r²SCAN-D4": 23.2, "LC-ωPBE-D3(BJ)": 30.9, "ωB97M-V in C-PCM": 41.8}, "energy_without_thermal_terms_by_ωB97M-V_kJ_per_mol": -16.3, "centre": "Ge2", "centre's_charge": 0.93, "centre's_neighbours": [{"atoms": "Ge2–Si5", "group": "SiH₃, which leaves", "length_ang": 2.394, "bond_order": 0.94, "charge": 0.43}, {"atoms": "Ge2–F1", "group": "F", "length_ang": 2.03, "bond_order": 0.34, "charge": -0.66, "hydrogen_bonds_accepted": 1, "angle_from_the_leaving_atom": 86}, {"atoms": "Ge2–F3", "group": "F", "length_ang": 1.924, "bond_order": 0.44, "charge": -0.68, "hydrogen_bonds_accepted": 0, "angle_from_the_leaving_atom": 96}, {"atoms": "Ge2–Si4", "group": "SiH₃", "length_ang": 2.395, "bond_order": 0.94, "charge": 0.41, "angle_from_the_leaving_atom": 131}, {"atoms": "Ge2–O6", "group": "OH", "length_ang": 1.863, "bond_order": 0.65, "charge": -0.81, "hydrogen_bonds_accepted": 1, "angle_from_the_leaving_atom": 114}]}, {"point": "saddle 4", "what": "Between the two ends of its descents, Ge2–Si5 breaks, H21 moves from O8 to Si5 and H22 moves from O9 to O8.", "unstable_mode_per_cm": "38i", "that_mode_mostly_changes": ["Ge2–Si5", "Si5–H21"], "free_energy_at_25_C_kJ_per_mol": {"ωB97M-V": 161.5, "PBE0-D3(BJ)": 156.2, "r²SCAN-D4": 150.1, "LC-ωPBE-D3(BJ)": 172.9, "ωB97M-V in C-PCM": 175.0}, "energy_without_thermal_terms_by_ωB97M-V_kJ_per_mol": 120.0, "centre": "Ge2", "centre's_charge": 1.39, "centre's_neighbours": [{"atoms": "Ge2–Si5", "group": "SiH₃, which leaves", "length_ang": 3.771, "bond_order": 0.06, "charge": -0.26}, {"atoms": "Ge2–F1", "group": "F", "length_ang": 1.794, "bond_order": 0.59, "charge": -0.56, "hydrogen_bonds_accepted": 1, "angle_from_the_leaving_atom": 98}, {"atoms": "Ge2–F3", "group": "F", "length_ang": 1.788, "bond_order": 0.61, "charge": -0.56, "hydrogen_bonds_accepted": 1, "angle_from_the_leaving_atom": 157}, {"atoms": "Ge2–Si4", "group": "SiH₃", "length_ang": 2.397, "bond_order": 0.9, "charge": 0.48, "angle_from_the_leaving_atom": 75}, {"atoms": "Ge2–O8", "group": "OH", "length_ang": 1.782, "bond_order": 0.79, "charge": -0.83, "hydrogen_bonds_accepted": 1, "angle_from_the_leaving_atom": 59}], "other_changing_bonds": [{"atoms": "Si5–H21", "length_ang": 2.249, "bond_order": 0.2}, {"atoms": "O8–H21", "length_ang": 1.029, "bond_order": 0.65}], "other_imaginary_modes_counted_as_real_per_cm": ["7i"]}, "the products' complex"], "barrier_at_25_C_kJ_per_mol": {"ωB97M-V": 161.5, "PBE0-D3(BJ)": 156.2, "r²SCAN-D4": 150.1, "LC-ωPBE-D3(BJ)": 172.9, "ωB97M-V in C-PCM": 175.0}}, "other_minima": [{"point": "intermediate 3", "what": "an adduct", "molecules": "GeSi₂H₈OF₂ + 3 H₂O", "free_energy_at_25_C_kJ_per_mol": {"ωB97M-V": 11.3, "PBE0-D3(BJ)": 15.2, "r²SCAN-D4": 12.7, "LC-ωPBE-D3(BJ)": 13.6, "ωB97M-V in C-PCM": 15.6}, "energy_without_thermal_terms_by_ωB97M-V_kJ_per_mol": -33.0, "centre": "Ge2", "centre's_charge": 0.93, "centre's_neighbours": [{"atoms": "Ge2–Si5", "group": "SiH₃, which leaves", "length_ang": 2.4, "bond_order": 0.94, "charge": 0.46}, {"atoms": "Ge2–F1", "group": "F", "length_ang": 1.82, "bond_order": 0.57, "charge": -0.57, "hydrogen_bonds_accepted": 1, "angle_from_the_leaving_atom": 109}, {"atoms": "Ge2–F3", "group": "F", "length_ang": 1.847, "bond_order": 0.53, "charge": -0.63, "hydrogen_bonds_accepted": 0, "angle_from_the_leaving_atom": 101}, {"atoms": "Ge2–Si4", "group": "SiH₃", "length_ang": 2.401, "bond_order": 0.94, "charge": 0.45, "angle_from_the_leaving_atom": 134}, {"atoms": "Ge2–O7", "group": "OH₂", "length_ang": 2.46, "bond_order": 0.18, "charge": -0.78, "hydrogen_bonds_accepted": 0, "angle_from_the_leaving_atom": 80}]}], "net_reaction": {"about": "That bond's reaction with the neutral reagent, between separate molecules in the continuum with no explicit water, each at 1 mol/L but for water, which is pure. Against eight measured equilibria, ωB97M-V's net reactions are 28 kJ/mol (109%) too favourable for the four in which HF replaces a borate's OH, and 6 (47%) off on average for the rest.", "smiles": "O + [F][Ge]([F])([SiH3])[SiH3] >> [OH][Ge]([F])([F])[SiH3] + [SiH4]", "free_energy_at_25_C_kJ_per_mol": {"ωB97M-V": -40.2, "PBE0-D3(BJ)": -25.7, "r²SCAN-D4": -38.2, "LC-ωPBE-D3(BJ)": -32.5, "CCSD(T)": -36.2, "ωB97M-V in C-PCM": -41.7}, "energy_without_thermal_terms_by_ωB97M-V_kJ_per_mol": -22.5}, "other_saddles_or_held_points": {"about": "These are the structures' own B3LYP-D4 energies, with no thermal terms, above the reactants' complex. None is on the paths above.", "list": [{"between": ["the reactants' complex", "intermediate 3"], "is_a_saddle": true, "energy_kJ_per_mol": 58.9, "changing_bonds_ang": ["Ge–O 2.25"]}, {"between": ["the reactants' complex", "a side reaction's product"], "is_a_saddle": true, "energy_kJ_per_mol": 79.9, "changing_bonds_ang": ["F–Ge 2.08", "O–H 1.47", "O–H 2.30", "O–H 1.06"]}, {"between": ["intermediate 2", "intermediate 1"], "is_a_saddle": true, "energy_kJ_per_mol": 164.7, "changing_bonds_ang": ["Ge–Si 3.68"]}]}, "starts_in_the_search": 8171, "series": ["Ge–SiH₃, with F or SiH₃ on the centre, in which what changes is the number of SiH₃ groups on the centre", "Ge(SiH₃)–SiH₃, with H or F on the centre, in which what changes is the number of F groups on the centre", "Ge(SiH₃)–SiH₃, with OH or F on the centre, in which what changes is the number of F groups on the centre", "MF₂ with two M′H₃ groups, one of which leaves, in which what changes is the elements M and M′", "Ge(SiH₃)F₂–SiH₃ with each etchant"], "structures_ang": {"the separate cluster": ["F -0.388 0.747 -2.082", "Ge -0.264 -0.148 -0.521", "F -1.171 -1.633 -0.996", "Si -1.707 1.020 1.019", "Si 2.043 -0.828 -0.354", "H -3.036 1.134 0.375", "H -1.114 2.354 1.272", "H -1.778 0.223 2.265", "H 2.376 -1.550 -1.605", "H 2.866 0.393 -0.201", "H 2.173 -1.712 0.828"], "the reactants' complex": ["F 0.243 3.179 -1.358", "Ge -0.328 1.884 -0.203", "F -1.391 3.031 0.744", "Si -1.847 0.530 -1.461", "Si 1.543 1.440 1.219", "O -1.289 0.166 1.740", "O 1.276 0.367 -1.846", "O -0.595 -2.422 1.000", "O 1.487 -2.177 -0.850", "H -1.448 -0.890 -1.353", "H -1.817 0.964 -2.879", "H -3.213 0.716 -0.913", "H 2.758 2.027 0.601", "H 1.304 2.070 2.540", "H 1.710 -0.022 1.373", "H -2.248 0.206 1.869", "H -0.389 -3.011 1.744", "H 1.412 -0.549 -1.497", "H -1.337 -2.851 0.544", "H 0.782 -2.283 -0.170", "H -1.095 -0.774 1.525", "H 2.318 -2.322 -0.372", "H 2.165 0.720 -1.998"], "saddle 1": ["F -0.156 -1.808 -2.970", "Ge -0.788 -0.764 -1.679", "F -0.797 -1.984 -0.361", "Si -2.958 0.154 -2.101", "Si -1.125 1.995 0.757", "O 1.467 -2.688 1.103", "O 2.521 -0.516 0.250", "O 0.645 0.265 -1.377", "O 2.315 1.299 2.056", "H -3.633 -0.739 -3.071", "H -3.645 0.182 -0.795", "H -2.706 1.498 -2.658", "H -0.163 2.459 1.856", "H -2.109 1.279 1.667", "H -1.878 3.305 0.599", "H 0.617 -2.632 0.622", "H 1.894 -3.498 0.779", "H 2.174 -1.409 0.624", "H 2.455 0.185 1.000", "H 1.837 -0.239 -0.449", "H 0.253 0.996 -0.788", "H 1.427 1.705 1.976", "H 2.353 0.953 2.962"], "intermediate 1": ["F -0.284 -1.372 -3.389", "Ge -0.753 -0.874 -1.750", "F -0.383 -2.418 -0.916", "Si -3.053 -0.245 -1.500", "Si -0.742 2.669 0.302", "O 1.731 -2.910 0.838", "O 2.377 -0.461 0.419", "O 0.550 0.227 -1.267", "O 1.805 1.026 2.441", "H -3.279 -0.166 -0.043", "H -3.188 1.060 -2.179", "H -3.853 -1.309 -2.144", "H -0.196 2.779 1.728", "H -2.218 2.710 0.657", "H -0.559 4.125 -0.092", "H 0.976 -2.954 0.219", "H 2.375 -3.557 0.506", "H 2.192 -1.447 0.633", "H 2.157 0.099 1.249", "H 1.685 -0.203 -0.289", "H 0.131 1.078 -0.790", "H 1.075 1.618 2.169", "H 1.454 0.526 3.196"], "saddle 2": ["F 1.367 0.441 1.836", "Ge 0.047 1.445 1.144", "F -0.651 2.056 2.653", "Si 0.941 3.155 -0.287", "Si -0.671 0.139 -2.619", "O 0.649 -2.344 -1.020", "O 0.932 -2.279 1.396", "O -1.607 -2.024 2.147", "O -1.201 0.276 0.664", "H -0.216 3.906 -0.810", "H 1.708 2.444 -1.329", "H 1.799 3.971 0.599", "H -1.923 -0.156 -3.420", "H 0.344 0.201 -3.745", "H -0.867 1.628 -2.397", "H 1.524 -2.384 -1.446", "H 0.178 -1.487 -1.387", "H 0.003 -2.292 1.771", "H 0.792 -2.293 0.109", "H -1.611 -1.146 1.701", "H 1.268 -1.388 1.624", "H -1.038 -0.034 -0.270", "H -1.765 -1.836 3.085"], "the products' complex": ["F 0.837 2.159 -3.129", "Ge 0.921 1.117 -1.692", "F 0.559 2.351 -0.459", "Si 3.057 0.069 -1.353", "Si 0.365 0.568 2.466", "O -0.465 -2.218 -0.711", "O -2.351 -1.530 1.137", "O -2.711 0.867 -0.171", "O -0.575 0.186 -1.834", "H 3.859 1.020 -0.555", "H 3.620 -0.166 -2.699", "H 2.773 -1.187 -0.628", "H 1.470 1.506 2.784", "H 0.714 -0.208 1.253", "H -0.885 1.330 2.240", "H 0.177 -0.366 3.604", "H -0.493 -0.738 -1.445", "H -1.130 -2.069 0.010", "H -3.169 -2.047 1.091", "H -2.432 1.585 0.418", "H -2.570 -0.658 0.722", "H -1.957 0.747 -0.793", "H 0.385 -2.316 -0.255"], "saddle 3": ["F 0.289 0.719 -3.572", "Ge 0.529 0.071 -1.723", "F 2.241 0.684 -1.861", "Si 0.260 -2.156 -2.567", "Si -1.080 1.728 -1.083", "O 0.946 -0.445 0.164", "O 1.229 1.392 1.935", "O -0.739 0.719 3.181", "O -1.198 -1.217 1.571", "H -1.119 -2.301 -3.101", "H 0.478 -3.183 -1.515", "H 1.228 -2.381 -3.672", "H -2.325 1.503 -1.861", "H -1.406 1.700 0.363", "H -0.533 3.066 -1.431", "H 1.218 0.669 1.205", "H 1.657 -1.102 0.220", "H 2.044 1.266 2.446", "H 0.204 1.095 2.647", "H -1.435 1.395 3.100", "H -1.028 -0.086 2.607", "H -1.064 -2.099 1.950", "H -0.395 -1.039 1.000"], "intermediate 2": ["F 0.458 1.364 1.111", "Ge 1.485 0.088 -0.088", "F 2.372 -1.284 -1.103", "Si 0.243 1.002 -1.921", "Si 3.452 0.885 1.019", "O 0.596 -1.263 0.836", "O -2.930 -1.736 -1.427", "O -1.928 -1.223 0.921", "O -2.113 1.273 1.407", "H -1.206 0.778 -1.679", "H 0.495 2.463 -2.002", "H 0.621 0.372 -3.212", "H 3.325 0.605 2.473", "H 3.565 2.353 0.819", "H 4.682 0.232 0.503", "H -0.888 -1.283 0.866", "H 0.928 -2.119 0.517", "H -2.687 -2.618 -1.753", "H -2.574 -1.119 -2.087", "H -2.117 -0.232 1.135", "H -2.305 -1.426 0.000", "H -1.126 1.408 1.342", "H -2.349 1.481 2.325"], "saddle 4": ["F -1.126 -1.200 -0.678", "Ge 0.385 -0.301 -1.038", "F -0.303 0.852 -2.220", "Si 2.112 -1.703 -1.931", "Si 2.409 -1.423 1.939", "O -1.880 3.012 -1.303", "O -3.056 -0.073 1.034", "O 0.622 0.782 0.357", "O -1.553 2.006 1.037", "H 3.362 -0.940 -1.747", "H 2.059 -2.945 -1.134", "H 1.783 -1.927 -3.357", "H 1.793 -2.778 2.258", "H 3.736 -1.918 1.384", "H 2.883 -1.066 3.341", "H -2.791 2.994 -1.638", "H -1.404 2.326 -1.812", "H -3.127 -0.526 1.890", "H -2.486 -0.645 0.484", "H -2.208 1.216 1.110", "H 1.201 0.226 1.002", "H -0.649 1.563 0.879", "H -1.761 2.468 0.143"], "intermediate 3": ["F -0.128 -0.534 2.168", "Ge 0.335 0.934 1.197", "F 0.019 2.065 2.622", "Si -1.464 1.520 -0.282", "Si 2.727 1.042 1.040", "O -1.290 -2.617 -0.817", "O 0.750 -0.818 -0.479", "O -2.326 -2.119 1.678", "O 1.495 0.351 -2.865", "H -0.877 1.864 -1.599", "H -2.200 2.683 0.271", "H -2.364 0.351 -0.406", "H 3.221 2.183 1.849", "H 3.275 -0.233 1.560", "H 3.098 1.226 -0.383", "H -1.905 -2.315 -1.502", "H -1.767 -2.474 0.037", "H 0.016 -1.463 -0.640", "H 0.994 -0.451 -1.362", "H -3.126 -1.571 1.667", "H -1.607 -1.507 1.936", "H 2.295 0.851 -2.637", "H 0.831 1.033 -3.052"]}, "run_times": ["search by a learned potential (OrbMol-v2) plus a model of solvation, 3 runs (11 to 23 atoms): 32 to 1,165 s each on 16 vCPUs (AMD EPYC).", "convergence of saddles, with the descents to their ends, by B3LYP-D4 in C-PCM water, in PySCF, 6 runs (23 atoms): 300 to 1,289 s each on 8 vCPUs (AMD EPYC).", "relaxation of the lowest candidates by B3LYP-D4 in C-PCM water, in PySCF, 5 runs (23 atoms): 242 to 748 s each on 8 vCPUs (AMD EPYC, Intel Xeon).", "vibrations by B3LYP-D4 in C-PCM water, in PySCF, 9 runs (23 atoms): 464 to 688 s each on 16 vCPUs (AMD EPYC, Intel Xeon).", "def2-TZVPD single points in PySCF, in four functionals in SMD water, and in ωB97M-V also in C-PCM and a vacuum, 15 runs (3 to 23 atoms): 18 to 963 s each on 4 vCPUs (AMD EPYC, Intel Xeon).", "relaxation of the lowest candidates by B3LYP-D4 in C-PCM water, in PySCF, 5 runs (3 to 12 atoms): 15 to 133 s each on 4 vCPUs (AMD EPYC, Intel Xeon).", "vibrations by B3LYP-D4 in C-PCM water, in PySCF, 5 runs (3 to 12 atoms): 7 to 235 s each on 4 vCPUs (AMD EPYC, Intel Xeon).", "search by a learned potential (OrbMol-v2) plus a model of solvation, 3 runs (3 to 9 atoms): 10 to 177 s each on 4 vCPUs (AMD EPYC)."]}